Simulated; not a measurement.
{"formula": "La2(C4O4)(SO4)2·4H2O", "space_group": "P2_1/c", "property": "spin–orbit splittings at the band edges", "method": {"name": "r²SCAN with spin–orbit coupling", "program": "dft", "known_error": "In our tests on 11 semiconductors with no atom heavier than tellurium, r²SCAN's split-off energies were typically 5% under the measured ones (in Carrier and Wei, arXiv:cond-mat/0403409), while its gaps are usually too narrow, and its spin splittings have had only one test against measurement (Sakano et al., arXiv:1205.3005)."}, "notes": ["The bands, and so the gap, were made self-consistent with spin–orbit coupling, with no atom moved.", "The crystal has an inversion, which with time reversal keeps every level twofold, so no band's spins are split.", "The remaining notes are on the crystal's structure and ground state.", "The gap in r²SCAN+rVV10 is typically 20 to 30% too narrow, by our tests."], "structure": {"cell": {"a": 6.496, "b": 10.899, "c": 10.789, "beta": 117.92}, "sites": [["La", "4e", 0.0602, 0.1583, 0.3921], ["H", "4e", 0.0555, 0.5214, 0.6607], ["H", "4e", 0.1363, 0.1037, 0.1285], ["H", "4e", 0.3036, 0.1006, 0.7011], ["H", "4e", 0.4586, 0.2091, 0.7031], ["C", "4e", 0.3623, 0.0566, 0.9834], ["C", "4e", 0.4184, 0.5238, 0.3948], ["S", "4e", 0.2729, 0.6762, 0.9625], ["O", "4e", 0.1252, 0.0572, 0.2021], ["O", "4e", 0.1433, 0.5634, 0.9668], ["O", "4e", 0.1953, 0.7107, 0.8152], ["O", "4e", 0.1911, 0.1231, 0.9618], ["O", "4e", 0.2137, 0.7283, 0.5382], ["O", "4e", 0.2971, 0.1844, 0.6667], ["O", "4e", 0.3204, 0.5492, 0.267], ["O", "4e", 0.4766, 0.1523, 0.467]], "relaxed_in": "r²SCAN+rVV10", "starting_structure": "a measured one from the Crystallography Open Database"}, "values": {"r²SCAN_gap_without_the_coupling_eV": 3.24, "r²SCAN_gap_with_the_coupling_eV": 3.25, "valence_top_at": "Γ", "conduction_bottom_at": "Γ", "valence_spin_splitting_meV": 0, "valence_spin_splitting_coefficient_α_eV_Å": 0, "conduction_spin_splitting_meV": 0, "conduction_spin_splitting_coefficient_α_eV_Å": 0}, "ground_state": {"method": "r²SCAN+rVV10", "program": "dft", "energy_above_hull_meV_per_atom": 90, "magnetic_order": "none"}, "notes_on_the_results": {"notes": ["Without the coupling, neither edge is a threefold level that lies clear of the other bands, so no split-off energy is given."]}, "run_times": {"this_property": ["r²SCAN single point, 2 runs (64 atoms): 16 s (20 k-points) and 17 s (60 k-points) on 16 vCPUs (AMD EPYC).", "r²SCAN single point with band energies, 2 runs (64 atoms, 20 k-points): 18 s (bands at 20 k-points) and 30 s (bands at 57 k-points) on 16 vCPUs (AMD EPYC).", "r²SCAN+SOC single point with band energies (64 atoms, 20 k-points, with a search for the band edges over many further k-points): 52 s on 16 vCPUs (AMD EPYC).", "Together these used 35 vCPU-minutes."]}}